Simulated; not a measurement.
{"formula": "Y3Pd5", "space_group": "Cmcm", "property": "pair of antisites", "of": {"defect": "Pd and Y on each other's sites", "charge": 0}, "method": {"name": "r²SCAN supercell, relaxed in a fixed cell", "program": "dft", "known_error": "It wasn't checked against measurement; in our tests larger cells changed it by up to 0.52 eV, and may change it by more where the two atoms aren't neighbours or leave their sites."}, "notes": ["Two nearby atoms of unlike elements, from among Pd and Y, were exchanged in a supercell of 64 atoms that repeats every 11.6 Å, and all atoms were relaxed in the fixed cell.", "An element's sites are numbered in the order in which the structure lists them."], "values": {"energy_to_exchange_two_nearby_atoms_eV": 1.88}, "structure": {"cell": {"a": 9.173, "b": 7.137, "c": 9.598}, "sites": [["Y", "4c", 0, 0.1212, 0.25], ["Y", "8e", 0.2975, 0, 0], ["Pd", "4c", 0, 0.5199, 0.25], ["Pd", "8f", 0, 0.1865, 0.548], ["Pd", "8g", 0.2221, 0.7806, 0.25]], "relaxed_in": "r²SCAN", "starting_structure": "a calculated one from the Open Quantum Materials Database"}, "ground_state": {"method": "r²SCAN", "program": "dft", "energy_above_hull_meV_per_atom": 0, "magnetic_order": "none"}, "notes_on_the_results": {"notes": ["The cheapest pair that stays exchanged is Pd1–Y1 (2.85 Å), whose exchange takes 1.88 eV.", "The mean distance to the atoms that were nearest to each site goes from 2.94 to 3.10 Å with Y on Pd1's site (7 Pd and 4 Y, which end at 2.74 to 3.34 Å) and from 2.87 to 2.87 Å with Pd on Y1's site (1 Y and 6 Pd, which end at 2.70 to 3.13 Å). Those atoms are each site's nearest before the swap, and needn't be so afterwards. The distances that shorten by 0.4 Å or more, to under 3.6 Å, are 2 Pd–Y from 3.72 to 3.08 Å.", "One Y lies 6.7 Å away, about as far as the supercell reaches, yet its bond to one Pd, which is 5.6 Å from the defect, goes from 3.17 to 3.30 Å. So the distortion may be that of the defect and its copies together, and a lone one's may differ. A learned potential (PET-OMat) gave DFT its first guesses, and found no other low minimum by pushing the atoms around this pair, leaving aside any in which it goes back. Also relaxed: Pd1–Y2 (3.04 Å), 0.30 eV higher; Pd3–Y1 (2.79 Å), 0.51 eV higher; Pd2–Y2 (2.94 Å), 0.84 eV higher; Pd3–Y2 (2.95 Å), 0.87 eV higher; Pd3–Y2 (3.13 Å), 1.02 eV higher; Pd3–Y1 (3.17 Å), 1.16 eV higher. That comparison is only on the relaxation's coarser k-points. Pd2–Y1 (2.93 Å) doesn't count, since on relaxing one of the two atoms goes back to its own site. Further pairs were relaxed only with that potential, which puts Pd2–Y1 (2.90 Å) and Pd2–Y2 (3.07 Å) higher, though it can misrank them."]}, "run_times": {"this_property": ["The learned potential PET-OMat, relaxations of a supercell with an antisite pair (64 atoms, 10 defect positions): 46 s on 16 vCPUs (AMD EPYC).", "r²SCAN relaxation in a fixed cell, 2 runs (64 atoms, 16 k-points): 5.1 min (4 steps) and 5.6 min (5 steps) on 4 vCPUs (Intel Xeon).", "r²SCAN relaxation in a fixed cell, 4 runs (64 atoms, 16 k-points): from 38 s (4 steps) to 70 s (5 steps) on 16 vCPUs (AMD EPYC), summing to 3.5 min.", "r²SCAN relaxation in a fixed cell, 3 runs (64 atoms, 16 k-points): from 6 s (5 steps) to 7 s (6 steps) on one H100 GPU, summing to 20 s.", "r²SCAN single point, 17 runs: from 17 s (16 atoms, 64 k-points) to 15 min (64 atoms, 16 k-points, spin-polarised) on 4 vCPUs, summing to 2.1 h.", "r²SCAN single point (64 atoms, 16 k-points, spin-polarised): 7 s on one H100 GPU.", "r²SCAN single point (64 atoms, 5×5×5 k-mesh): 2.6 min on 16 vCPUs (Intel Xeon).", "Together these used 11 vCPU-hours and 28 s of an H100.", "Its runs, timed or not, include those on the perfect crystal."]}}